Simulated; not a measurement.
{"formula": "Ba2MnSi2O7", "space_group": "P-42_1m", "property": "lattice thermal conductivity", "of": {"temperature_K": 600}, "method": {"name": "the phonons' Boltzmann equation with three-phonon, four-phonon and isotope scattering but none by spins, and wave-like tunnelling between branches, on forces from r²SCAN+U", "program": "The DFT code, phono3py 4.13 and FourPhonon 1.3, with our own scripts for the force constants", "known_error": "In our test of r²SCAN near 300 K on 7 crystals with such strongly damped phonons, it was typically a factor of 1.4 from the measured value, and mostly too low. None of those was a metal or a magnet, or held hydrogen."}, "notes": ["The crystal is taken as perfectly ordered, and any mixing of its elements on one kind of site, as in a solid solution, would usually lower the conductivity, and greatly if their masses differ widely.", "The conductivity is a mean over directions, for the perfect lattice as it is at 0 K, whether or not that survives to this temperature.", "The force constants were fitted to the forces in 58 randomly displaced supercells, with Born charges found by perturbation theory with PBEsol+U, on the crystal as relaxed in that, with a U of 3.9 eV on Mn.", "The forces are those of the antiferromagnetic state that was calculated, at 0 K. Heat that the spins carry is left out, and so is their scattering of phonons. That scattering would lower the lattice's part, above all where the spins are disordered. In our test at 300 K, MnF₂, MnO and MnTe, and NiO and Fe₂O₃ with a U, came out at 0.7 to 1.4 times their measured conductivities, but Cr₂O₃ at 3.4 times.", "The strongest bonds set the cubic forces' share, which says little of a loosely held atom.", "The carriers' medians are weighted by the heat that each mode carries, and that of the free path needn't be the product of the other two. These medians follow whichever modes still carry the heat, so more scattering can raise them.", "Branches are counted from the lowest at each wavevector.", "The phonons' mesh has 225 wavevectors, and a listed mode's share of the heat is that of all its equivalent wavevectors together. The modes nearest Γ also stand for the longer waves that the mesh misses, so their shares, and those of the lowest frequencies, depend on the mesh.", "Tunnelling between branches is in the conductivity, and is left out of the shares of the heat and of the medians.", "An element's sites are numbered in the order in which the structure lists them.", "The heat capacity and the diffusivity too are the vibrations' alone.", "Wavevectors q are in the reciprocal axes of the conventional cell.", "The remaining notes are on the crystal's structure and ground state.", "In our tests on oxides of divalent Mn or Ni, the gap in r²SCAN with a U was mostly too narrow, by up to 1.8 eV.", "r²SCAN+U can choose the wrong magnetic order, or give one to a crystal that really has none."], "caution": "Some of these results are doubtful; see the notes after them.", "values": {"conductivity_W_per_m_K": 1.5, "conductivity_by_axis_W_per_m_K": {"a": 1.6, "b": 1.6, "c": 1.2}, "isotopically_pure_conductivity_W_per_m_K": 1.5, "conductivity_in_100_nm_grains_W_per_m_K": 1.2, "conductivity_by_axis_within_one_100_nm_grain_W_per_m_K": {"a": 1.3, "b": 1.3, "c": 1.0}, "frequency_below_which_heat_is_carried_in_100_nm_grains_cm-1": {"50%": 48, "90%": 255}, "percent_of_heat_by_the_lowest_three_branches_in_100_nm_grains": 69, "lattice_thermal_diffusivity_mm2_per_s": 0.62, "isochoric_heat_capacity_MJ_per_m3_K": 2.38, "heat_carriers": {"median_free_path_nm": 19, "median_speed_km_per_s": 2.5, "median_lifetime_ps": 7.3, "percent_of_heat_capacity_that_carries_half_the_heat": 0.4}, "frequency_below_which_heat_is_carried_cm-1": {"50%": 42, "90%": 222}, "percent_of_heat_by_frequency_cm-1": {"0 to 50": 62, "50 to 100": 22, "100 to 150": 3, "150 to 200": 2, "200 to 250": 2, "250 to 300": 1, "300 to 350": 1, "350 to 400": 0, "400 to 450": 1, "450 to 500": 2, "over 500": 3}, "percent_of_heat_by_branch": {"1": 29, "2": 28, "3": 18, "4": 4, "5": 1, "6": 1, "7 to 72": 18}, "modes_that_carry_the_most_heat": [{"branch": 2, "at": "q = (1/5, 0, 0)", "equivalent_wavevectors": 4, "frequency_cm-1": 25, "speed_km_per_s": 3.0, "lifetime_ps": 29, "percent_of_heat": 9.5}, {"branch": 1, "at": "q = (1/5, 0, 1/9)", "equivalent_wavevectors": 8, "frequency_cm-1": 28, "speed_km_per_s": 2.5, "lifetime_ps": 23, "percent_of_heat": 8.3}, {"branch": 3, "at": "q = (1/5, 0, 0)", "equivalent_wavevectors": 4, "frequency_cm-1": 43, "speed_km_per_s": 4.7, "lifetime_ps": 9.5, "percent_of_heat": 7.9}, {"branch": 2, "at": "q = (1/5, 0, 1/9)", "equivalent_wavevectors": 8, "frequency_cm-1": 32, "speed_km_per_s": 2.8, "lifetime_ps": 9.5, "percent_of_heat": 4.5}, {"branch": 3, "at": "q = (0, 0, 1/9)", "equivalent_wavevectors": 2, "frequency_cm-1": 36, "speed_km_per_s": 5.2, "lifetime_ps": 10, "percent_of_heat": 4.0}, {"branch": 2, "at": "q = (1/5, 1/5, 1/9)", "equivalent_wavevectors": 8, "frequency_cm-1": 37, "speed_km_per_s": 2.5, "lifetime_ps": 9.6, "percent_of_heat": 3.3}, {"branch": 1, "at": "q = (1/5, 1/5, 0)", "equivalent_wavevectors": 4, "frequency_cm-1": 30, "speed_km_per_s": 2.4, "lifetime_ps": 17, "percent_of_heat": 3.2}, {"branch": 1, "at": "q = (1/5, 0, 0)", "equivalent_wavevectors": 4, "frequency_cm-1": 24, "speed_km_per_s": 2.9, "lifetime_ps": 9.8, "percent_of_heat": 3.1}], "heat_capacity_weighted_anharmonic_linewidth_percent_of_frequency": 5.7, "cubic_forces_at_classical_thermal_displacements_percent_of_harmonic": 21, "four_phonon_percent_of_heat_carrying_phonons_scattering": 12, "tunnelling_percent_of_conductivity": 29}, "structure": {"cell": {"a": 8.354, "c": 5.385}, "sites": [["Ba", "4e", 0.1655, 0.6655, 0.4902], ["Mn", "2a", 0, 0, 0], ["Si", "4e", 0.3652, 0.8652, 0.047], ["O", "2c", 0, 0.5, 0.86], ["O", "4e", 0.3603, 0.8603, 0.7492], ["O", "8f", 0.0768, 0.2006, 0.8158]], "relaxed_in": "r²SCAN+U (U = 1.7 eV on Mn)", "starting_structure": "a calculated one from the Open Quantum Materials Database"}, "ground_state": {"method": "r²SCAN+U", "program": "dft", "energy_above_hull_meV_per_atom": 0, "magnetic_order": "antiferromagnetic"}, "notes_on_the_results": {"notes": ["The conductivity would be 12% higher without four-phonon scattering, and unchanged in the relaxation-time approximation.", "Our own correction for the longest sound waves, which phono3py's mesh samples poorly, gives 15% of the conductivity.", "The grains' walls are taken to scatter every phonon. The conductivity in grains includes 0.42 W/(m K) of tunnelling, which was calculated again with the walls' scattering added to the modes' widths. The values by axis within one grain include tunnelling.", "Tunnelling isn't calculated again for the mean values without four-phonon scattering and with one isotope of each element, but is held at 0.42 W/(m K).", "By the fitted force constants, the lowest optical mode at Γ is 60 cm⁻¹, moving the atoms mostly perpendicular to c, with 91% of its kinetic energy on Ba; and the lowest mode of the waves that double the cell, at X, is 54 cm⁻¹, moving the atoms mostly perpendicular to c, with 67% of its kinetic energy on Ba and 17% on O (10% on O3). A mode can be low because its atoms are heavy, so these shares needn't show which atom is held most loosely.", "At 600 K its phonons are strongly damped. Heat then also shifts their frequencies, which is left out, and can change the value by a third or more.", "A separate calculation of its harmonic spectrum, by frozen waves, found no imaginary mode at its own wavevectors."]}, "run_times": {"this_property": ["Drawing of randomly displaced supercells: 2 s on 4 vCPUs (AMD EPYC).", "r²SCAN+U single point, 62 runs (spin-polarised): from 13 s (72 atoms, 3 k-points) to 60 s (120 atoms, 2×2×2 k-mesh) on 16 vCPUs (AMD EPYC), summing to 25 min.", "PBEsol+U single point (24 atoms, 24 k-points, spin-polarised): 20 s on 4 vCPUs (AMD EPYC).", "PBEsol+U single point (24 atoms, 175 k-points, spin-polarised): 18 s on 16 vCPUs (AMD EPYC).", "PBEsol+U relaxation (24 atoms, 24 k-points, spin-polarised, 6 steps): 14 s on 16 vCPUs (AMD EPYC).", "PBEsol+U single point with band energies, 2 runs (24 atoms, 175 k-points, spin-polarised): 21 s (bands at 6 k-points) and 32 s (bands at 43 k-points) on 16 vCPUs (AMD EPYC).", "PBEsol+U DFPT permittivity and Born charges with their ground state (24 atoms, 24 k-points, further k-points of its own for the field's response, spin-polarised): 29 s on 16 vCPUs (AMD EPYC).", "phono3py and FourPhonon, phonon Boltzmann transport with three-phonon scattering and randomly sampled four-phonon processes, after a fit of force constants to given forces (24 atoms, 225 three-phonon q-points): 2.9 min on 16 vCPUs (Intel Xeon).", "Together these used 7.9 vCPU-hours."]}}